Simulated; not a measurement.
{"formula": "Sr2Au2SbP", "space_group": "P-6m2", "property": "electric field gradients and quadrupole couplings", "method": {"name": "r²SCAN+rVV10", "program": "dft", "known_error": "These runs use's own PAW data, which differ from the ground state's."}, "notes": ["The gradients are for atoms at rest. Vzz is the tensor's principal value of largest size. A coupling is the size of eQVzz/h, for the isotope's tabulated quadrupole moment Q (Stone, IAEA, INDC(NDS)-0833, 2021). A site's number counts its element's sites in the structure's order.", "Spin–orbit coupling is left out, which can move the gradients at and beside Au and Sb. In our tests it moved some heavy elements' by next to nothing, and Bi's in Bi₂Se₃ by over half."], "caution": "Some of these results are doubtful; see the notes after them.", "structure": {"cell": {"a": 4.538, "c": 8.534}, "sites": [["Sr", "2g", 0, 0, 0.2364], ["Au", "1c", "1/3", "2/3", 0], ["Au", "1f", "2/3", "1/3", 0.5], ["Sb", "1d", "1/3", "2/3", 0.5], ["P", "1e", "2/3", "1/3", 0]], "relaxed_in": "r²SCAN+rVV10", "starting_structure": "a calculated one from the Open Quantum Materials Database"}, "values": {"sites": {"Sr": {"Vzz_1e21_V_per_m2": -0.01}, "Au1": {"Vzz_1e21_V_per_m2": 40.9, "asymmetry": 0.0, "Vzz_axis": "along c", "isotope": "197Au", "quadrupole_coupling_size_MHz": 541, "highest_NQR_line_MHz": 270}, "Au2": {"Vzz_1e21_V_per_m2": 49.1, "asymmetry": 0.0, "Vzz_axis": "along c", "isotope": "197Au", "quadrupole_coupling_size_MHz": 650, "highest_NQR_line_MHz": 325}, "Sb": {"Vzz_1e21_V_per_m2": -14.4, "asymmetry": 0.0, "isotope": "121Sb", "quadrupole_coupling_size_MHz": 189, "highest_NQR_line_MHz": 56.6}, "P": {"Vzz_1e21_V_per_m2": -8.94, "asymmetry": 0.0}}}, "ground_state": {"method": "r²SCAN+rVV10", "program": "dft", "energy_above_hull_meV_per_atom": 48, "magnetic_order": "none"}, "notes_on_the_results": {"notes": ["By Löwdin's projections in the DFT code, Au1's d orbitals hold 9.64 electrons, and dxy + dx²−y² − (dxz + dyz)/2 − dz² is −0.05, with z along the axis of Vzz; Au2's d orbitals hold 9.67 electrons, and dxy + dx²−y² − (dxz + dyz)/2 − dz² is −0.05, with z along the axis of Vzz. These counts move charge from anions to cations, so they compare only between sites with like neighbours, and to about 0.03 electron. A positive imbalance makes Vzz more positive, but uneven p orbitals, which aren't counted, often outweigh it.", "The gradient at Au1 and Au2 is less sure than the known error says. Those of linear gold(I) were 11 to 38% too small, and those of square-planar gold(III) up to 1.9 mm/s off, most of all where the measured one is near zero.", "At Sr, Sb and P, a coarser mesh of k-points may change the gradient by up to a quarter, or by 0.04 × 10²¹ V/m² where it is small.", "At Sr the asymmetry comes out as 0.00, and 87Sr's coupling and highest NQR line as 0.081 and 0.014 MHz. Only Vzz is given as a value, and it shows only that the gradient is near zero, since in a metal so small a one may be mostly the k-mesh's noise."]}, "run_times": {"this_property": ["r²SCAN+rVV10 single point with electric field gradients (6 atoms, 3,240 k-points): 31 s on 4 vCPUs (Intel Xeon).", "r²SCAN+rVV10 single point with electric field gradients on a coarser k-mesh as a check (6 atoms, 1,568 k-points): 35 s on 4 vCPUs (Intel Xeon).", "r²SCAN+rVV10 single point (6 atoms, 726 k-points): 25 s on 4 vCPUs (AMD EPYC).", "Together these used 6.1 vCPU-minutes."]}}